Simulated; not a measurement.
{"formula": "MoNi12Al3", "space_group": "P4/mmm", "property": "relaxed structure and formation energy", "method": {"name": "r²SCAN", "program": "dft", "known_error": "On magnetic metals in our tests, it missed measured formation enthalpies by 0.08 eV per atom and volumes by 2% on average. Its competing phases and elements may have used any of our builds. Put on one zero, their energies agreed within 0.13 meV per atom in nine of ten, but about one magnetic run in fifty ended in another state."}, "notes": ["A learned potential took the relaxation's first steps, and DFT finished it. No distortion of lower symmetry was looked for, except any that an order of spins or orbitals brings, so the crystal may be unstable against one.", "The hull is built from a list of measured and predicted phases of these elements, in the same method. Most of those were relaxed by a learned potential and then loosely by DFT, which in a few left the potential's cell as it was.", "In our tests the cohesive energies of 22 transition metals missed by 0.4 eV per atom on average, and a compound carries its elements' errors in proportion.", "The states at the Fermi level are averaged over about 0.1 eV.", "A label such as Ni1 counts that element's sites, in the structure's order.", "The formation energy is relative to bcc Mo, ferromagnetic fcc Ni and fcc Al.", "Our list of phases has no other structure of this formula, so none was compared."], "caution": "Some of these results are doubtful; see the notes after them.", "structure": {"cell": {"a": 3.547, "c": 14.119}, "sites": [["Mo", "1a", 0, 0, 0], ["Ni", "1c", 0.5, 0.5, 0], ["Ni", "1d", 0.5, 0.5, 0.5], ["Ni", "2h", 0.5, 0.5, 0.2511], ["Ni", "4i", 0, 0.5, 0.1259], ["Ni", "4i", 0, 0.5, 0.3768], ["Al", "1b", 0, 0, 0.5], ["Al", "2g", 0, 0, 0.256]], "relaxed_in": "r²SCAN", "before_relaxation": {"source": "a calculated one from the Alexandria database", "space_group": "P4/mmm", "cell": {"a": 3.59, "c": 14.249}, "sites": [["Mo", "1a", 0, 0, 0], ["Ni", "1c", 0.5, 0.5, 0], ["Ni", "1d", 0.5, 0.5, 0.5], ["Ni", "2h", 0.5, 0.5, 0.2508], ["Ni", "4i", 0, 0.5, 0.1257], ["Ni", "4i", 0, 0.5, 0.3764], ["Al", "1b", 0, 0, 0.5], ["Al", "2g", 0, 0, 0.2563]]}}, "values": {"formation_energy_eV_per_atom": -0.332, "energy_above_hull_meV_per_atom": 0, "cohesive_energy_eV_per_atom": 4.85, "band_gap_eV": 0.0, "states_at_fermi_level_per_eV_per_atom": 0.43, "unenhanced_sommerfeld_coefficient_mJ_per_K2_per_mol_of_atoms": 1.01, "density_g_per_cm3": 8.24, "volume_Å3_per_atom": 11.1, "magnetic_order": "ferromagnetic", "kind_of_order_is_decided_in_this_method": false, "net_moment_μB_per_formula_unit": 1.18, "dimensions_of_bonding": 3, "is_polar": false, "nearest_neighbours_Å": {"Ni–Al": 2.46, "Ni–Ni": 2.48, "Mo–Ni": 2.51}, "neighbours": {"Mo": "12 Ni at 2.51 Å [cuboctahedron]", "Ni1": "4 Mo at 2.51 Å and 8 Ni at 2.51 Å [cuboctahedron]", "Ni2 and Ni3": "8 Ni at 2.48 to 2.51 Å and 4 Al at 2.51 Å [cuboctahedron]", "Ni4": "8 Ni (2 at 2.50 and 6 at 2.51 Å), 2 Mo at 2.51 Å and 2 Al at 2.55 Å [cuboctahedron]", "Ni5": "4 Al (2 at 2.46 and 2 at 2.48 Å) and 8 Ni (2 at 2.48 and 6 at 2.51 Å) [cuboctahedron]", "Al1 and Al2": "12 Ni at 2.46 to 2.55 Å [cuboctahedron]"}, "shortest_distances_of_other_pairs_Å": {"Al–Al": 3.45, "Mo–Mo": 3.55, "Mo–Al": 3.61}, "lowest_mixture_of_other_formulas": [{"formula": "MoNi9Al2", "space_group": "P4/mmm", "share_of_atoms": 0.75, "formation_energy_eV_per_atom": -0.302, "structure_is_from": "Alexandria"}, {"formula": "Ni3Al", "space_group": "Pm-3m", "share_of_atoms": 0.25, "formation_energy_eV_per_atom": -0.424, "structure_is_from": "the Materials Project"}], "energy_above_that_mixture_meV_per_atom": 0}, "notes_on_the_results": {"notes": ["The relaxed crystal is itself among the listed phases, one from Alexandria.", "The magnetic order is undecided, since the lowest states are too close to rank with confidence. DFT often gives a metal weak moments that the real one lacks, so this one's may not be real."]}, "run_times": {"relaxation_and_ground_state": ["The learned potential PET-OMat, first guess at the structure, which DFT may not use (16 atoms): 20 s on 4 vCPUs (AMD EPYC).", "r²SCAN single point, 19 runs: from 8 s (16 atoms, 50 k-points, spin-polarised) to 4.2 min (32 atoms, 100 k-points, spin-polarised, light settings) on 4 vCPUs, summing to 25 min.", "r²SCAN relaxation (16 atoms, 256 k-points, spin-polarised, 5 steps): 14 s on 16 vCPUs (AMD EPYC).", "r²SCAN single point, 3 runs (32 atoms, spin-polarised, light settings): from 4.4 min (128 k-points) to 15 min (100 k-points) on 4 vCPUs, summing to 27 min.", "r²SCAN single point with band energies (16 atoms, 1,352 k-points, bands at 141 k-points, spin-polarised): 5 s on one H100 GPU.", "Together these used 3.5 vCPU-hours and 5 s of an H100."]}}